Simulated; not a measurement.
{"fragment": "CH2C(CH2)NH2", "formula": "C3H6N", "face": "CoSi₂(111)", "about": "Part of a network of reactions for the thermal atomic layer deposition of CoSi2 on itself. The slab was cut from the crystal at rev-vdW-DF2's lattice (a = 5.349 Å), and is 10.7 Å thick, with its lowest 50% of atoms held and Si outermost. In rev-vdW-DF2 it had the lowest surface energy of 18 endings of 9 low-index faces that aren't polar, each in its smallest cell, at chemical potentials midway between those of the film's equilibria with its two neighbouring solids. In rev-vdW-DF2's tests of this slab with Cl, CO and an adatom, a finer k-mesh than the energies' moved an energy of adsorption by up to 0.02 eV (1.6%), a wider cell (where the site was the same) by 0.01 eV (1.2%), and more held layers by 0.09 eV (7.5%), where the percentages are of those energies' mean size.", "method": "Plane-wave PAW DFT. rev-vdW-DF2 made the structures and vibrations, from starts that learned potentials proposed, and r²SCAN+rVV10, optB88-vdW and RPBE are single points on those structures. optB88-vdW is close kin to rev-vdW-DF2, so their agreement shows little, and RPBE has no dispersion, so it binds large fragments too weakly. A star marks what is adsorbed. Each fragment is alone in its cell on a clean face, where a film that grows is crowded and rough. Energies are electronic, with no zero-point energy unless they say so. The slab is Co36Si72, with its lowest 54 atoms held, in a cell of 1.12 nm² by 27.5 Å, with a dipole correction. Its k-mesh is 2×2 shifted for structures and 3×3 shifted for energies, which are extrapolated from a Gaussian smearing of 0.2 eV. Each energy had a search for lower electronic states. rev-vdW-DF2's also tested for a magnet, and the other methods have spin only where it found one. Free molecules and solids were relaxed in rev-vdW-DF2 too, in cells and meshes of their own, and each method has one cutoff for them and the slab. Atoms count as bonded within 1.22 times the sum of their covalent radii plus 0.1 Å, and hollows of different stacking aren't told apart. Wavenumbers are with the slab held still, so by the reduced mass the stretch of a bond to one of its atoms is too low, by up to about half where that atom is much the lighter.", "search": "The learned potential PET-MAD relaxed 112 starts, which were made by docking it at random sites. It then tried 64 changes to the lowest. Another learned potential relaxed 144 more starts. DFT relaxed 5 of the proposed structures.", "known_errors": ["Against 9 binding energies of H, O and small molecules on Ru, Rh and Ir, derived from measurements, the mean absolute error was 0.33 eV (29% of the mean size) in rev-vdW-DF2, 0.49 (43%) in r²SCAN+rVV10, 0.33 (29%) in optB88-vdW and 0.29 (25%) in RPBE. In rev-vdW-DF2, all of them were too strong. RPBE's error is mostly that of NH₃ and two alkanes, which it binds too weakly or not at all. In rev-vdW-DF2, 7 differences between them of over 0.2 eV (0.61 on average) were 25% off, and 100% had the right sign. So rev-vdW-DF2 missed our pass mark (0.2 eV and 25%, with differences under 50% off and 85% right in sign). Trends between faces are barely tested. No measured case had a halogen, a precursor or a large ligand, or was on Mo or a compound.", "A random 75 early fragments were searched again, about three times as hard and from another seed. In rev-vdW-DF2 that found a state over 0.1 eV lower (3% of a mean formation energy) in 6 of them, by at most 0.8 eV. The larger ones among them had had about 50 to 65 starts on PET-MAD, where later ones have 112."], "first_starts_that_became_something_else_on_PET-MAD": {"cyclo[C(NH2)CH2CH2]*": 1}, "formation_energy_eV": {"reaction": "3 CH4(g) + NH3(g) → CH2C(CH2)NH2* + 4.5 H2(g)", "rev-vdW-DF2": 2.3, "r²SCAN+rVV10": 2.44, "optB88-vdW": 2.3, "RPBE": 3.66, "range": "1.36 eV, 51% of their mean size (0.14 eV without RPBE)", "signs": "agree"}, "in_rev-vdW-DF2": {"bonded": "C to 1 Si (×2)", "bonds_to_the_slab_Å": {"C1–Si(s)": [2.03], "C5–Si(s)": [2.03]}, "own_bonds_Å": {"C1–C4": 1.46, "C4–C5": 1.46, "C4–N8": 1.33}, "bader_charge_e": -0.55, "bader_charges_e": {"C1": -0.47, "C4": 0.53, "C5": -0.47, "N8": -1.14}, "work_function_eV": {"clean": 5.15, "with_it": 3.99}, "largest_move_of_a_slab_atom_Å": 0.24, "wavenumbers_cm-1": "98 114 147 159 346 365 409 477 521 580 681 722 741 871 942 1018 1034 1049 1081 1343 1403 1418 1457 1609 2967 2970 3036 3037 3405 3520", "poses_and_their_eV_above_it_on_the_structures_mesh": [["C to 1 Si (×2)", 0.0], ["C to 1 Si (×2)", 0.25], ["C to 1 Co; C to 1 Si", 0.3], ["C to 1 Si (×2); C to 1 Co; N to 1 Si", 0.31], ["C to 1 Co and 1 Si; C to 1 Co; C to 1 Si; N to 1 Si", 0.39]], "structure_Å": "C1 0.00 0.00 1.96; H2 -0.82 -0.45 2.54; H3 0.03 1.09 2.09; C4 1.29 -0.64 2.22; C5 2.58 -0.01 1.96; H6 2.57 1.07 2.11; H7 3.39 -0.48 2.54; N8 1.28 -1.92 2.60; H9 2.14 -2.46 2.59; H10 0.41 -2.45 2.58; Si(s) -0.55 -0.20 0.02; Si(s) 3.12 -0.20 0.02"}, "run_times": ["a search for a fragment's poses with the learned potential PET-MAD (118 atoms): 697 s on 16 vCPUs (AMD EPYC).", "relaxations with a learned potential, and not DFT (118 atoms): 27 s on one shared H100.", "rev-vdW-DF2 relaxation of a slab, 6 runs (108 to 118 atoms): 32 to 191 s each on 16 vCPUs (AMD EPYC).", "rev-vdW-DF2 single point on a slab, with a search for lower electronic states, 3 runs (108 to 118 atoms): 19 to 252 s each on 16 vCPUs (AMD EPYC).", "r²SCAN+rVV10 single point on a slab, with a search for lower electronic states, 2 runs (108 to 118 atoms): 115 to 165 s each on 16 vCPUs (AMD EPYC).", "optB88-vdW single point on a slab, with a search for lower electronic states, 2 runs (108 to 118 atoms): 45 to 65 s each on 16 vCPUs (AMD EPYC).", "RPBE single point on a slab, with a search for lower electronic states, 2 runs (108 to 118 atoms): 34 to 54 s each on 16 vCPUs (AMD EPYC).", "rev-vdW-DF2 force constants of an adsorbate by finite differences in the DFT code, 2 runs (118 atoms): 366 to 799 s each on 16 vCPUs (AMD EPYC)."]}